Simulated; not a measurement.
{"material": "amorphous Zn₇₁Si₂₉ oxide", "family": "amorphous oxide semiconductors", "design": {"base": "Zn", "second": "Si", "second_percent": 29, "third": null, "third_percent": 0, "fourth": null, "fourth_percent": 0}, "nominal_atomic_percent": {"O": 56.33, "Si": 12.66, "Zn": 31.0}, "method": "One cell of this glass, which learned potentials quenched from the melt and DFT then relaxed. One cell's values scatter about the glass's. Springs kept the hot anions from pairing. So fast a quench leaves more disorder than a real glass has, and the composition may really crystallise or unmix. VASP then calculated the cells in r²SCAN+rVV10 at one k-point, without spin. A cell counts as relaxed if no force is over 0.15 eV/Å. A learned potential proposes how the ions follow a strain or a field, and directions in which it slides are pinned. That can leave one cell's modulus a fifth too high. The moduli are Voigt's averages, an upper bound. Neighbours are counted within 1.32 times the cation's usual distance to its three nearest anions, and their means are over the cations. The mean bond length averages each kind of bond's median. The formation energy is from the elements' crystals and molecules, whose runs had their own cutoff and k-meshes, with no correction. The electrons' responses are plain r²SCAN's. ε∞ is from our DFT code, by perturbation theory on a 3×3×3 mesh, with the cells as VASP had relaxed them. The ions' part of κ is VASP's, with Born charges from a finite field at one k-point. The spectrum is VASP's, of independent electrons on a 3×3×3 mesh, with the empty bands raised by HSE06's shift. Tauc's line is fitted where α is 30,000 to 200,000 per cm, and no gap is given where it ends well below the cells' lowest transitions. The index is at 633 nm, from our DFT code's ε∞, with that spectrum's dispersion.", "check_against_measurements": {"summary": "Against measurements on dense films and bulk glasses of oxides and oxynitrides, this method's mean error, and its root-mean-square error in a change, were: density 1% low and 5% (45 cases); Young's modulus 18% low and 21% (29 cases); index 1% high and 3% (34 cases); dielectric constant κ 3% low and 37% (76 cases); Tauc gap 13% low and 23% (31 cases, and 1 with no value). Over amorphous materials of all sorts, they were 1% high and 2% for 50 bond lengths, and 1% high and 13% for 53 coordination numbers. No formation energy or thermal conductivity was compared. Those cases had ε∞ from VASP's finite field at one k-point, so the index and κ with our DFT code's ε∞ haven't been compared with measurements.", "properties": {"density": {"bar": "met", "least_change_taken_as_resolved": "12%"}, "Young's modulus": {"bar": "missed, with an error in a change of 21% (23% among films), against a bar of 11% and 64% for predicting no change", "least_change_taken_as_resolved": "26%"}, "refractive index": {"bar": "missed, with an error in a change of 4.1% among films, against a bar of 3.5% and 19% for predicting no change", "least_change_taken_as_resolved": "7%"}, "dielectric constant κ": {"bar": "missed, with an error in a change of 37% (45% among films), against a bar of 15% and 90% for predicting no change", "least_change_taken_as_resolved": "57%"}, "mean bond length": {"bar": "missed, with an error in a change of 2.7% among films, against a bar of 2% and 22% for predicting no change", "least_change_taken_as_resolved": "4%"}, "mean coordination number": {"bar": "missed, with an error in a change of 13% (15% among films), against a bar of 10% and 69% for predicting no change", "least_change_taken_as_resolved": "17%"}}}, "atoms_in_the_cell": {"O": 57, "Si": 13, "Zn": 31}, "density_g_per_cm3": 4.273, "youngs_modulus_gpa": 84.395, "mean_coordination": 4.136, "mean_bond_length_angstrom": 1.888, "formation_energy_ev_per_atom": -2.102, "static_dielectric_constant": 8.293, "refractive_index": 1.795, "bulk_modulus_gpa": 77.698, "shear_modulus_gpa": 31.993, "electronic_dielectric_constant": 3.138, "hse06_gap_between_levels_at_gamma_ev": 3.409, "failures": [], "structure_from_the_learned_potential": {"cubic_cell_side_angstrom": 10.911, "positions_angstrom": {"O": [[10.71, 0.21, 8.35], [1.46, 4.88, 7.779], [4.102, 3.855, 6.089], [3.924, 0.354, 8.13], [10.869, 6.731, 5.726], [10.632, 10.647, 5.548], [4.437, 8.913, 9.215], [8.466, 0.891, 9.564], [7.056, 4.485, 8.018], [2.82, 5.885, 1.859], [10.676, 1.973, 0.046], [5.917, 7.257, 3.204], [7.133, 7.227, 8.039], [8.242, 10.797, 4.448], [3.721, 3.78, 3.491], [6.131, 1.979, 2.841], [8.45, 9.159, 9.996], [9.1, 5.67, 7.347], [6.478, 10.648, 0.011], [6.954, 5.093, 2.129], [10.472, 7.716, 8.767], [4.568, 1.766, 0.163], [8.964, 2.891, 2.391], [5.622, 6.964, 10.655], [1.637, 4.887, 4.79], [4.175, 8.984, 6.656], [7.264, 3.087, 5.238], [8.48, 0.416, 6.995], [10.067, 4.204, 5.151], [2.036, 9.552, 8.086], [9.773, 2.613, 7.783], [8.918, 10.8, 1.119], [10.147, 8.825, 3.248], [7.887, 5.931, 4.475], [0.966, 4.497, 10.726], [4.969, 1.276, 5.318], [8.379, 7.32, 2.28], [3.956, 4.299, 10.706], [3.135, 7.081, 5.135], [2.081, 0.02, 0.196], [3.462, 0.531, 2.435], [0.761, 0.513, 2.524], [6.428, 9.862, 2.584], [8.349, 5.89, 9.976], [1.962, 1.875, 6.391], [10.648, 7.369, 1.017], [2.266, 9.807, 5.026], [1.77, 2.322, 9.424], [10.669, 6.084, 3.242], [4.476, 9.172, 4.115], [4.819, 2.843, 8.695], [2.002, 2.461, 1.22], [8.731, 8.85, 6.266], [4.063, 5.891, 8.044], [2.288, 6.966, 10.27], [4.387, 8.657, 1.493], [6.491, 3.561, 10.829]], "Si": [[5.034, 3.113, 10.274], [7.264, 6.361, 3.06], [9.34, 1.104, 8.207], [0.104, 5.444, 4.751], [9.057, 10.379, 5.781], [7.875, 5.817, 8.413], [5.329, 8.718, 2.795], [3.674, 9.681, 8.04], [10.017, 7.393, 2.511], [2.098, 0.815, 1.64], [8.074, 10.624, 10.638], [3.423, 8.653, 5.26], [1.063, 2.92, 10.797]], "Zn": [[6.764, 5.498, 0.197], [8.647, 8.631, 8.159], [3.331, 1.056, 9.801], [9.976, 1.451, 1.805], [8.5, 3.71, 6.687], [3.404, 3.92, 1.619], [3.105, 5.745, 3.71], [6.874, 1.227, 4.533], [9.436, 7.434, 10.442], [1.2, 0.027, 6.793], [5.27, 7.204, 8.679], [2.524, 3.111, 4.975], [8.593, 3.798, 3.98], [5.329, 3.204, 4.474], [0.889, 2.994, 7.658], [1.364, 8.173, 9.197], [1.192, 6.119, 0.821], [2.681, 5.198, 9.382], [8.371, 9.835, 2.737], [2.893, 5.529, 6.5], [5.485, 0.669, 1.574], [3.86, 6.953, 0.592], [0.052, 6.174, 7.665], [4.082, 1.919, 6.971], [0.6, 10.045, 3.923], [5.595, 8.968, 10.812], [8.871, 6.98, 5.746], [0.58, 0.412, 10.013], [3.819, 0.256, 4.27], [5.246, 4.395, 7.561], [7.22, 3.07, 1.666]]}}, "structure_relaxed_by_dft": {"cubic_cell_side_angstrom": 10.869, "positions_angstrom": {"O": [[10.633, 0.185, 8.324], [1.468, 4.862, 7.735], [4.103, 3.865, 6.037], [3.957, 0.352, 8.103], [10.842, 6.704, 5.699], [10.591, 10.637, 5.516], [4.409, 8.868, 9.205], [8.395, 0.924, 9.529], [7.041, 4.474, 8.004], [2.792, 5.851, 1.836], [10.615, 1.939, 0.022], [5.848, 7.202, 3.176], [7.125, 7.217, 8.023], [8.206, 10.769, 4.423], [3.722, 3.746, 3.44], [6.163, 1.964, 2.837], [8.413, 9.151, 9.969], [9.088, 5.662, 7.333], [6.426, 10.638, 0.011], [6.878, 5.029, 2.153], [10.438, 7.713, 8.74], [4.538, 1.782, 0.169], [8.995, 2.949, 2.345], [5.623, 6.955, 10.651], [1.619, 4.826, 4.745], [4.158, 8.925, 6.643], [7.226, 3.079, 5.234], [8.431, 0.456, 6.959], [10.006, 4.171, 5.161], [2.031, 9.542, 8.054], [9.752, 2.626, 7.773], [8.87, 10.786, 1.126], [10.08, 8.766, 3.257], [7.829, 5.92, 4.488], [0.933, 4.475, 10.653], [4.938, 1.267, 5.292], [8.319, 7.249, 2.26], [3.978, 4.305, 10.635], [3.129, 7.027, 5.103], [2.075, 10.865, 0.19], [3.458, 0.534, 2.43], [0.758, 0.503, 2.524], [6.404, 9.798, 2.558], [8.338, 5.863, 9.966], [1.98, 1.852, 6.349], [10.605, 7.352, 1.02], [2.245, 9.747, 5.011], [1.766, 2.302, 9.364], [10.598, 6.025, 3.228], [4.464, 9.138, 4.113], [4.83, 2.829, 8.635], [1.98, 2.447, 1.197], [8.707, 8.835, 6.247], [4.061, 5.883, 8.007], [2.277, 6.931, 10.222], [4.32, 8.641, 1.493], [6.509, 3.528, 10.765]], "Si": [[5.043, 3.101, 10.214], [7.202, 6.312, 3.063], [9.289, 1.124, 8.187], [0.096, 5.401, 4.737], [9.019, 10.364, 5.761], [7.864, 5.801, 8.402], [5.286, 8.676, 2.781], [3.674, 9.645, 8.018], [9.954, 7.34, 2.505], [2.092, 0.808, 1.63], [8.023, 10.615, 10.604], [3.412, 8.599, 5.243], [1.035, 2.898, 10.726]], "Zn": [[6.742, 5.468, 0.214], [8.64, 8.627, 8.139], [3.314, 1.048, 9.759], [9.954, 1.454, 1.812], [8.48, 3.708, 6.665], [3.399, 3.897, 1.575], [3.087, 5.697, 3.678], [6.819, 1.198, 4.563], [9.388, 7.432, 10.412], [1.194, 0.032, 6.764], [5.269, 7.171, 8.668], [2.538, 3.075, 4.928], [8.548, 3.75, 3.964], [5.337, 3.217, 4.415], [0.894, 2.983, 7.603], [1.374, 8.171, 9.183], [1.166, 6.08, 0.804], [2.68, 5.169, 9.333], [8.333, 9.797, 2.731], [2.89, 5.512, 6.465], [5.449, 0.683, 1.588], [3.835, 6.932, 0.589], [0.074, 6.167, 7.648], [4.096, 1.924, 6.949], [0.594, 9.976, 3.904], [5.564, 8.951, 10.794], [8.839, 6.965, 5.736], [0.552, 0.355, 9.985], [3.758, 0.256, 4.275], [5.246, 4.402, 7.5], [7.232, 3.04, 1.637]]}}, "run_times": ["r²SCAN response to a field in our DFT code, 4 runs (101 to 103 atoms): 27 to 34 s each on one H100."]}